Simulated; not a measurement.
{"formula": "Tl2MoBr4Cl2", "space_group": "C2/m", "property": "altermagnetism and spin splitting", "method": {"name": "r²SCAN+U+rVV10 (U = 2.7 eV on Mo)", "program": "dft", "known_error": "Its classing of a given order agreed with a second analysis for all 137 antiferromagnets in our tests, so it is as sure as the calculated order and structure."}, "notes": ["These values belong to the calculated collinear order, which may well not be the real one, and another order would have others.", "The values leave out spin–orbit coupling.", "The remaining notes are on the crystal's structure and ground state.", "r²SCAN+U+rVV10 can choose the wrong magnetic order, or give one to a crystal that really has none.", "With a U, an order of the d orbitals can distort a crystal far more than it really does."], "caution": "The crystal's structure or ground state is in some doubt; see the notes after the results.", "structure": {"cell": {"a": 10.046, "b": 10.905, "c": 6.884, "beta": 136.5}, "sites": [["Tl", "4h", 0, 0.2639, 0.5], ["Mo", "2a", 0, 0, 0], ["Br", "4g", 0, 0.2382, 0], ["Br", "4i", 0.2005, 0, 0.9039], ["Cl", "4i", 0.288, 0, 0.4916]], "relaxed_in": "r²SCAN+U+rVV10 (U = 2.7 eV on Mo)", "starting_structure": "a calculated one from the Alexandria database"}, "values": {"is_altermagnet": false, "largest_spin_moment_within_a_sphere_μB": 1.46}, "ground_state": {"method": "r²SCAN+U+rVV10", "program": "dft", "energy_above_hull_meV_per_atom": 18, "magnetic_order": "antiferromagnetic"}, "notes_on_the_results": {"notes": ["In the calculated order, spins are parallel out to 6.93 Å, and opposed in all of the Mo–Mo pairs at 7.22 Å and in all at 7.41 Å. The real crystal's pattern can be another.", "It isn't an altermagnet, since a translation takes one spin's atoms to the other's, which makes the two spins' bands the same at every k-point. None of the orders that were searched is one.", "The remaining notes are on the crystal's structure and ground state.", "The gap in r²SCAN+U+rVV10 may be too narrow, but a U on Mo or W can also open a gap in a crystal that is really a metal."]}}